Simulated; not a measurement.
{"formula": "Pd2Ag5Au5", "space_group": "C2/m", "property": "Bader charges", "method": {"name": "r²SCAN, with Bader's analysis of the density", "program": "our DFT code", "known_error": "In our tests on over 100 crystals, our DFT code's and VASP's mean charges of an element differed by 0.01 e in the median, and by about 0.3 e at most, in perchlorates, where our DFT code's match a calculation with all the electrons."}, "notes": ["A Bader charge is not an oxidation state: in a salt it's usually smaller, and in an alloy it also counts how the atoms share the space.", "Our own script averages the atoms' charges, and gives any maximum of the density on a bond between two like atoms of a non-metal or metalloid to those atoms.", "Electrons between the atoms, as in an electride, count as an atom's unless the density has a maximum there.", "The values leave out spin–orbit coupling."], "structure": {"cell": {"a": 12.246, "b": 4.1, "c": 9.056, "beta": 116.75}, "sites": [["Pd", "4i", 0.1671, 0, 0.4993], ["Ag", "2a", 0, 0, 0], ["Ag", "4i", 0.0821, 0, 0.7462], ["Ag", "4i", 0.2512, 0, 0.2553], ["Au", "2d", 0, 0.5, 0.5], ["Au", "4i", 0.3335, 0, 0.9998], ["Au", "4i", 0.4132, 0, 0.7432]], "relaxed_in": "r²SCAN", "starting_structure": "a calculated one from the Alexandria database"}, "values": {"mean_charges_e": {"Pd": -0.05, "Ag": 0.22, "Au": -0.2}, "mean_basin_volumes_Å3": {"Pd": 16.1, "Ag": 15.5, "Au": 18.6}}, "ground_state": {"method": "r²SCAN", "program": "our DFT code", "energy_above_hull_meV_per_atom": 4, "magnetic_order": "none"}, "run_times": {"this_property": ["Our DFT code, r²SCAN single point with Bader charges (12 atoms, 480 k-points): 36 s on 16 vCPUs (Intel Xeon)."]}}